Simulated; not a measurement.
{"formula": "CaLa2IrO6", "space_group": "P2_1/c", "property": "Mössbauer parameters", "of": {"nucleus": "193Ir"}, "method": {"name": "r²SCAN", "program": "dft", "known_error": "These runs use the DFT code's usual PAW data, as the ground state did."}, "notes": ["The hyperfine field rests on the calculated magnetic order, leaves out its orbital and dipolar parts, which can be as large, and isn't given as a value. It has hardly been tested at this nucleus, and may be several times off.", "Spin–orbit coupling is left out, which can move the gradients at and beside Ir. In our tests it moved some heavy elements' by next to nothing, and Bi's in Bi₂Se₃ by over half.", "The gradients are those of the magnetic state, whose order, uneven filling of the orbitals or slight distortion can give a site a gradient or an asymmetry that the structure's symmetry forbids.", "The gradient at Ir depends on how its open d shell is filled, which spin–orbit coupling, left out here, can change. In our tests on four salts of Fe with nearly degenerate d orbitals, the splittings were mostly 1.6 to 3 times too large.", "The remaining notes are on the crystal's structure and ground state.", "The magnetic orders were compared without spin–orbit coupling, which is strong on Ir, and can change which is lowest.", "r²SCAN can choose the wrong magnetic order, or give one to a crystal that really has none."], "caution": "The crystal's structure or ground state is in some doubt; see the notes after the results.", "values": {"sites": {"Ir": {"isomer_shift_mm_per_s": -1.06, "quadrupole_splitting_mm_per_s": -5.19, "Vzz_1e21_V_per_m2": -33.4, "asymmetry": 0.18, "Vzz_axis": "towards a neighbouring O", "contact_hyperfine_field_T": null}}}, "structure": {"cell": {"a": 5.69, "b": 5.953, "c": 9.878, "beta": 124.78}, "sites": [["Ca", "2a", 0, 0, 0], ["La", "4e", 0.2688, 0.0598, 0.7485], ["Ir", "2d", 0.5, 0, 0.5], ["O", "4e", 0.1587, 0.0372, 0.2676], ["O", "4e", 0.2635, 0.6894, 0.0561], ["O", "4e", 0.3819, 0.2181, 0.0591]], "relaxed_in": "r²SCAN", "starting_structure": "a calculated one from the Alexandria database"}, "ground_state": {"method": "r²SCAN", "program": "dft", "energy_above_hull_meV_per_atom": 15, "magnetic_order": "ferromagnetic", "kind_of_order_is_decided_in_this_method": false}, "notes_on_the_results": {"notes": ["The parameters are for atoms at rest. Velocities are for the γ ray of 73 keV. The splitting has the sign of eQVzz, for the ground level's tabulated quadrupole moment Q of +751 mb (Stone, IAEA, INDC(NDS)-0833, 2021).", "At Ir the calculation gives a contact hyperfine field of −34.9 T, counted as positive along the crystal's net spin moment.", "By Löwdin's projections in the DFT code, Ir's d orbitals hold 7.01 electrons, and dxy + dx²−y² − (dxz + dyz)/2 − dz² is −0.54, with z along the axis of Vzz. These counts move charge from anions to cations, so they compare only between sites with like neighbours, and to about 0.03 electron. A positive imbalance makes Vzz more positive, but uneven p orbitals, which aren't counted, often outweigh it.", "The isomer shift is against Ir metal, from the density at the nucleus by a straight line that is fitted to the measured shifts of 7 sites. So few sites make the known error itself unsure, and five of them are complex ions, which we calculated in salts of our own choice.", "The remaining notes are on the crystal's structure and ground state.", "The magnetic order is undecided, since the lowest states are too close to rank with confidence.", "The gap depends on the order: in r²SCAN and on the same k-points, another state, with opposed spins and no net moment, has a gap that is 0.06 eV wider.", "Without a U, the gap in r²SCAN of a compound with moments on an open d shell can be several times too narrow.", "We don't give the band gap with spin–orbit coupling, which is in doubt."]}, "run_times": {"this_property": ["r²SCAN single point with electric field gradients (20 atoms, 192 k-points, spin-polarised): 5.1 min on 4 vCPUs (Intel Xeon).", "r²SCAN single point (20 atoms, 192 k-points, spin-polarised): 46 s on 16 vCPUs (AMD EPYC).", "Together these used 33 vCPU-minutes."]}}